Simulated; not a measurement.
{"formula": "Mn2PdS4", "space_group": "Fd-3m", "property": "Bader charges", "method": {"name": "r²SCAN, with Bader's analysis of the density", "program": "our DFT code", "known_error": "In our tests on over 100 crystals, our DFT code's and VASP's mean charges of an element differed by 0.01 e in the median, and by about 0.3 e at most, in perchlorates, where our DFT code's match a calculation with all the electrons."}, "notes": ["A Bader charge is not an oxidation state: in a salt it's usually smaller, and in an alloy it also counts how the atoms share the space.", "Our own script averages the atoms' charges, and gives any maximum of the density on a bond between two like atoms of a non-metal or metalloid to those atoms.", "Electrons between the atoms, as in an electride, count as an atom's unless the density has a maximum there.", "The remaining notes are on the crystal's structure and ground state.", "Without a U, r²SCAN can turn an insulating sulfide or selenide with moments into a metal, as r²SCAN did GaV₄S₈ in our tests, though most such metals had no gap in HSE06 either.", "r²SCAN can give a metal moments that are too large, or that the real one lacks, and can choose the wrong order."], "values": {"mean_charges_e": {"Mn": 1.32, "Pd": 0.34, "S": -0.74}, "mean_basin_volumes_Å3": {"Mn": 9.6, "Pd": 19.7, "S": 21.3}}, "structure": {"origin_choice": 2, "cell": {"a": 9.98}, "sites": [["Mn", "16c", 0, 0, 0], ["Pd", "8b", 0.375, 0.375, 0.375], ["S", "32e", 0.2397, 0.2397, 0.2397]], "relaxed_in": "r²SCAN", "starting_structure": "a calculated one, made by putting other elements into a structure from the Materials Project or the Crystallography Open Database and relaxing it with the learned potential PET-OMat"}, "ground_state": {"method": "r²SCAN", "program": "our DFT code", "energy_above_hull_meV_per_atom": 48, "magnetic_order": "ferrimagnetic"}, "run_times": {"this_property": ["Our DFT code, r²SCAN single point with Bader charges (14 atoms, 7×7×7 k-mesh, spin-polarised): 53 s on 4 vCPUs (AMD EPYC)."]}}